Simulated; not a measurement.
{"material": "amorphous B₀.₈Ti₀.₂O₁.₆ on GaN", "family": "amorphous insulators on GaN and silicon carbide", "design": {"channel": "GaN", "host": "B", "guest": "Ti", "share": 0.2, "nitrogen": 0}, "what": "one periodic stack of amorphous B₀.₈Ti₀.₂O₁.₆ and GaN(0001), with two interfaces", "formula": "Ga120Ti10B40H18N120O89", "method": "Quenched from the melt with the learned potential PET-MAD, and partly relaxed in r²SCAN with the channel's inner planes held. The barriers use this stack's line-up, HSE06 edges for the channel, and dielectric-dependent PBE0 edges for the vibrating glass. The channel is two mirrored halves, whose backs are capped with hydrogen and face each other across a gap.", "check_against_measurements": {"summary": "Barriers for holes were compared with 18 photoemission values from three groups, mostly of simple oxides on GaN. A change of insulator within one group's values was 0.63 eV off, against 1.03 eV for predicting no change, but among the metal oxides alone it was hardly better than predicting no change. Barriers for electrons failed the same check (1.6 eV off, no better than no change), and oxynitrides, the interface's own dipole and the other properties are unchecked.", "properties": {"barrier for holes": {"bar": "missed, with an error in a change of 0.63 eV, where 0.5 was allowed and predicting no change gives 1.03", "least_change_taken_as_resolved": "0.65 eV"}}, "failed": {"barrier for electrons": "an error in a change of 1.63 eV, against a bar of 0.50 and 1.60 for predicting no change"}}, "known_limit": "Against 12 measured cases on GaN and SiC, ten of this method's conduction edges were within about 0.8 eV, as often high as low. MgO's was about 3 eV too low, and that of an oxide of Al and Ti 1.5 eV too high. So a change in the barrier for electrons between insulators was no better than predicting none.", "caveats": ["By our own rule, a cell is partly crystallised if its cations' strongest Bragg peak is over half a perfect crystal's. Glassy ones have 0.15 to 0.4 of it, and some lie between.", "The hybrid's gaps of these glasses can miss those of real films by about 2 eV either way. Silica's is 9.9 eV against a measured 8.9 (Afanas'ev and Stesmans, 2000), and MgO's barriers on GaN are 2.3 eV for holes and 0.1 for electrons, against a measured 1.2 and 2.8 (Supardan and colleagues, 2019)."], "quench_ps": 13.8, "partly_crystallised": false, "strongest_bragg_peak_of_the_cations": 0.15, "barriers_ev": {"electrons": 2.332, "holes": 1.904}, "r2scan_gap_at_one_k_point_ev": 2.189, "largest_force_left_ev_angstrom": 0.093, "structure_from_learned_potential": {"lattice_angstrom": [[9.567, 5.524, 0.0], [-9.567, 5.524, 0.0], [0.0, 0.0, 48.254]], "sites_fractional": [["Ga", 0.9887, 0.4929, 0.5825], ["Ga", 0.1596, 0.8268, 0.5813], ["Ga", 0.0007, 0.9963, 0.5821], ["Ga", 0.1688, 0.3303, 0.5813], ["Ga", 0.3275, 0.663, 0.5794], ["Ga", 0.3315, 0.1608, 0.5807], ["Ga", 0.4946, 0.4995, 0.5803], ["Ga", 0.6635, 0.8301, 0.5816], ["Ga", 0.4925, 0.9956, 0.5811], ["Ga", 0.6621, 0.332, 0.5809], ["Ga", 0.8318, 0.6653, 0.5792], ["Ga", 0.8239, 0.1606, 0.5828], ["N", 0.1568, 0.6573, 0.5681], ["N", 0.3256, 0.9915, 0.5672], ["N", 0.1657, 0.1632, 0.568], ["N", 0.3295, 0.4987, 0.5668], ["N", 0.4977, 0.8319, 0.5682], ["N", 0.4958, 0.3331, 0.5684], ["N", 0.6631, 0.6637, 0.568], ["N", 0.8318, 0.9972, 0.5695], ["N", 0.6585, 0.1626, 0.568], ["N", 0.8292, 0.4964, 0.567], ["N", 0.9983, 0.8316, 0.5669], ["N", 0.9964, 0.3286, 0.5706], ["Ga", 0.1647, 0.6654, 0.5277], ["Ga", 0.3322, 0.9986, 0.5274], ["Ga", 0.1665, 0.1658, 0.5278], ["Ga", 0.3328, 0.4997, 0.527], ["Ga", 0.5001, 0.8337, 0.5276], ["Ga", 0.4997, 0.3333, 0.5278], ["Ga", 0.6662, 0.6664, 0.5275], ["Ga", 0.8337, 0.9998, 0.5284], ["Ga", 0.6655, 0.1661, 0.5278], ["Ga", 0.8333, 0.4995, 0.5272], ["Ga", 0.0006, 0.8338, 0.5273], ["Ga", 0.9996, 0.333, 0.5286], ["N", 0.0, 0.5, 0.5144], ["N", 0.1667, 0.8333, 0.5144], ["N", 0.0, 0.0, 0.5144], ["N", 0.1667, 0.3333, 0.5144], ["N", 0.3333, 0.6667, 0.5144], ["N", 0.3333, 0.1667, 0.5144], ["N", 0.5, 0.5, 0.5144], ["N", 0.6667, 0.8333, 0.5144], ["N", 0.5, 0.0, 0.5144], ["N", 0.6667, 0.3333, 0.5144], ["N", 0.8333, 0.6667, 0.5144], ["N", 0.8333, 0.1667, 0.5144], ["Ga", 0.0, 0.5, 0.4738], ["Ga", 0.1667, 0.8333, 0.4738], ["Ga", 0.0, 0.0, 0.4738], ["Ga", 0.1667, 0.3333, 0.4738], ["Ga", 0.3333, 0.6667, 0.4738], ["Ga", 0.3333, 0.1667, 0.4738], ["Ga", 0.5, 0.5, 0.4738], ["Ga", 0.6667, 0.8333, 0.4738], ["Ga", 0.5, 0.0, 0.4738], ["Ga", 0.6667, 0.3333, 0.4738], ["Ga", 0.8333, 0.6667, 0.4738], ["Ga", 0.8333, 0.1667, 0.4738], ["N", 0.1667, 0.6667, 0.4605], ["N", 0.3333, 1.0, 0.4605], ["N", 0.1667, 0.1667, 0.4605], ["N", 0.3333, 0.5, 0.4605], ["N", 0.5, 0.8333, 0.4605], ["N", 0.5, 0.3333, 0.4605], ["N", 0.6667, 0.6667, 0.4605], ["N", 0.8333, 1.0, 0.4605], ["N", 0.6667, 0.1667, 0.4605], ["N", 0.8333, 0.5, 0.4605], ["N", 0.0, 0.8333, 0.4605], ["N", 1.0, 0.3333, 0.4605], ["Ga", 0.1667, 0.6667, 0.42], ["Ga", 0.3333, 1.0, 0.42], ["Ga", 0.1667, 0.1667, 0.42], ["Ga", 0.3333, 0.5, 0.42], ["Ga", 0.5, 0.8333, 0.42], ["Ga", 0.5, 0.3333, 0.42], ["Ga", 0.6667, 0.6667, 0.42], ["Ga", 0.8333, 1.0, 0.42], ["Ga", 0.6667, 0.1667, 0.42], ["Ga", 0.8333, 0.5, 0.42], ["Ga", 0.0, 0.8333, 0.42], ["Ga", 1.0, 0.3333, 0.42], ["N", 0.0, 0.5, 0.4067], ["N", 0.1667, 0.8333, 0.4067], ["N", 0.0, 0.0, 0.4067], ["N", 0.1667, 0.3333, 0.4067], ["N", 0.3333, 0.6667, 0.4067], ["N", 0.3333, 0.1667, 0.4067], ["N", 0.5, 0.5, 0.4067], ["N", 0.6667, 0.8333, 0.4067], ["N", 0.5, 0.0, 0.4067], ["N", 0.6667, 0.3333, 0.4067], ["N", 0.8333, 0.6667, 0.4067], ["N", 0.8333, 0.1667, 0.4067], ["Ga", 0.0, 0.5, 0.3662], ["Ga", 0.1667, 0.8333, 0.3662], ["Ga", 0.0, 0.0, 0.3662], ["Ga", 0.1667, 0.3333, 0.3662], ["Ga", 0.3333, 0.6667, 0.3662], ["Ga", 0.3333, 0.1667, 0.3662], ["Ga", 0.5, 0.5, 0.3662], ["Ga", 0.6667, 0.8333, 0.3662], ["Ga", 0.5, 0.0, 0.3662], ["Ga", 0.6667, 0.3333, 0.3662], ["Ga", 0.8333, 0.6667, 0.3662], ["Ga", 0.8333, 0.1667, 0.3662], ["N", 0.1667, 0.6667, 0.3529], ["N", 0.3333, 1.0, 0.3529], ["N", 0.1667, 0.1667, 0.3529], ["N", 0.3333, 0.5, 0.3529], ["N", 0.5, 0.8333, 0.3529], ["N", 0.5, 0.3333, 0.3529], ["N", 0.6667, 0.6667, 0.3529], ["N", 0.8333, 1.0, 0.3529], ["N", 0.6667, 0.1667, 0.3529], ["N", 0.8333, 0.5, 0.3529], ["N", 0.0, 0.8333, 0.3529], ["N", 1.0, 0.3333, 0.3529], ["H", 0.3333, 1.0, 0.3318], ["H", 0.1667, 0.1667, 0.3318], ["H", 0.3333, 0.5, 0.3318], ["H", 0.5, 0.8333, 0.3318], ["H", 0.6667, 0.6667, 0.3318], ["H", 0.6667, 0.1667, 0.3318], ["H", 0.8333, 0.5, 0.3318], ["H", 0.0, 0.8333, 0.3318], ["H", 1.0, 0.3333, 0.3318], ["Ga", 0.0046, 0.5055, 0.0013], ["Ga", 0.1674, 0.8401, 0.0023], ["Ga", 0.9939, 0.9959, 0.0009], ["Ga", 0.1826, 0.3358, 0.0008], ["Ga", 0.3267, 0.6678, 0.9996], ["Ga", 0.3324, 0.1627, 0.0025], ["Ga", 0.489, 0.4895, 0.0025], ["Ga", 0.672, 0.8334, 0.9985], ["Ga", 0.5062, 0.0069, 0.9985], ["Ga", 0.6655, 0.3299, 0.0012], ["Ga", 0.8348, 0.6644, 0.0005], ["Ga", 0.8361, 0.1674, 0.9988], ["N", 0.1662, 0.6727, 0.0147], ["N", 0.3402, 0.0021, 0.0146], ["N", 0.1637, 0.1621, 0.0138], ["N", 0.3349, 0.5077, 0.0145], ["N", 0.5009, 0.8337, 0.0102], ["N", 0.4986, 0.3305, 0.0143], ["N", 0.6616, 0.6586, 0.012], ["N", 0.831, 0.0017, 0.0141], ["N", 0.6725, 0.1677, 0.014], ["N", 0.8331, 0.4956, 0.0138], ["N", 0.9971, 0.8323, 0.0145], ["N", 0.0099, 0.3366, 0.0107], ["Ga", 0.1669, 0.6676, 0.0544], ["Ga", 0.3351, 0.0002, 0.0544], ["Ga", 0.1655, 0.1655, 0.0542], ["Ga", 0.3334, 0.5015, 0.0546], ["Ga", 0.5006, 0.8339, 0.0524], ["Ga", 0.5004, 0.333, 0.0546], ["Ga", 0.6665, 0.6663, 0.0533], ["Ga", 0.8328, 0.0005, 0.0538], ["Ga", 0.6675, 0.1662, 0.0538], ["Ga", 0.8333, 0.4994, 0.054], ["Ga", 0.9996, 0.8333, 0.0543], ["Ga", 0.0008, 0.3332, 0.053], ["N", 0.0, 0.5, 0.0671], ["N", 0.1667, 0.8333, 0.0671], ["N", 0.0, 0.0, 0.0671], ["N", 0.1667, 0.3333, 0.0671], ["N", 0.3333, 0.6667, 0.0671], ["N", 0.3333, 0.1667, 0.0671], ["N", 0.5, 0.5, 0.0671], ["N", 0.6667, 0.8333, 0.0671], ["N", 0.5, 0.0, 0.0671], ["N", 0.6667, 0.3333, 0.0671], ["N", 0.8333, 0.6667, 0.0671], ["N", 0.8333, 0.1667, 0.0671], ["Ga", 0.0, 0.5, 0.1076], ["Ga", 0.1667, 0.8333, 0.1076], ["Ga", 0.0, 0.0, 0.1076], ["Ga", 0.1667, 0.3333, 0.1076], ["Ga", 0.3333, 0.6667, 0.1076], ["Ga", 0.3333, 0.1667, 0.1076], ["Ga", 0.5, 0.5, 0.1076], ["Ga", 0.6667, 0.8333, 0.1076], ["Ga", 0.5, 0.0, 0.1076], ["Ga", 0.6667, 0.3333, 0.1076], ["Ga", 0.8333, 0.6667, 0.1076], ["Ga", 0.8333, 0.1667, 0.1076], ["N", 0.1667, 0.6667, 0.1209], ["N", 0.3333, 1.0, 0.1209], ["N", 0.1667, 0.1667, 0.1209], ["N", 0.3333, 0.5, 0.1209], ["N", 0.5, 0.8333, 0.1209], ["N", 0.5, 0.3333, 0.1209], ["N", 0.6667, 0.6667, 0.1209], ["N", 0.8333, 1.0, 0.1209], ["N", 0.6667, 0.1667, 0.1209], ["N", 0.8333, 0.5, 0.1209], ["N", 0.0, 0.8333, 0.1209], ["N", 1.0, 0.3333, 0.1209], ["Ga", 0.1667, 0.6667, 0.1615], ["Ga", 0.3333, 1.0, 0.1615], ["Ga", 0.1667, 0.1667, 0.1615], ["Ga", 0.3333, 0.5, 0.1615], ["Ga", 0.5, 0.8333, 0.1615], ["Ga", 0.5, 0.3333, 0.1615], ["Ga", 0.6667, 0.6667, 0.1615], ["Ga", 0.8333, 1.0, 0.1615], ["Ga", 0.6667, 0.1667, 0.1615], ["Ga", 0.8333, 0.5, 0.1615], ["Ga", 0.0, 0.8333, 0.1615], ["Ga", 1.0, 0.3333, 0.1615], ["N", 0.0, 0.5, 0.1747], ["N", 0.1667, 0.8333, 0.1747], ["N", 0.0, 0.0, 0.1747], ["N", 0.1667, 0.3333, 0.1747], ["N", 0.3333, 0.6667, 0.1747], ["N", 0.3333, 0.1667, 0.1747], ["N", 0.5, 0.5, 0.1747], ["N", 0.6667, 0.8333, 0.1747], ["N", 0.5, 0.0, 0.1747], ["N", 0.6667, 0.3333, 0.1747], ["N", 0.8333, 0.6667, 0.1747], ["N", 0.8333, 0.1667, 0.1747], ["Ga", 0.0, 0.5, 0.2153], ["Ga", 0.1667, 0.8333, 0.2153], ["Ga", 0.0, 0.0, 0.2153], ["Ga", 0.1667, 0.3333, 0.2153], ["Ga", 0.3333, 0.6667, 0.2153], ["Ga", 0.3333, 0.1667, 0.2153], ["Ga", 0.5, 0.5, 0.2153], ["Ga", 0.6667, 0.8333, 0.2153], ["Ga", 0.5, 0.0, 0.2153], ["Ga", 0.6667, 0.3333, 0.2153], ["Ga", 0.8333, 0.6667, 0.2153], ["Ga", 0.8333, 0.1667, 0.2153], ["N", 0.1667, 0.6667, 0.2286], ["N", 0.3333, 1.0, 0.2286], ["N", 0.1667, 0.1667, 0.2286], ["N", 0.3333, 0.5, 0.2286], ["N", 0.5, 0.8333, 0.2286], ["N", 0.5, 0.3333, 0.2286], ["N", 0.6667, 0.6667, 0.2286], ["N", 0.8333, 1.0, 0.2286], ["N", 0.6667, 0.1667, 0.2286], ["N", 0.8333, 0.5, 0.2286], ["N", 0.0, 0.8333, 0.2286], ["N", 1.0, 0.3333, 0.2286], ["H", 0.3333, 1.0, 0.2497], ["H", 0.1667, 0.1667, 0.2497], ["H", 0.3333, 0.5, 0.2497], ["H", 0.5, 0.8333, 0.2497], ["H", 0.6667, 0.6667, 0.2497], ["H", 0.6667, 0.1667, 0.2497], ["H", 0.8333, 0.5, 0.2497], ["H", 0.0, 0.8333, 0.2497], ["H", 1.0, 0.3333, 0.2497], ["O", 0.1571, 0.6924, 0.6651], ["Ti", 0.7842, 0.382, 0.8976], ["O", 0.8559, 0.917, 0.9217], ["O", 0.6613, 0.4537, 0.683], ["O", 0.5212, 0.1903, 0.7576], ["O", 0.0585, 0.1196, 0.9048], ["B", 0.1323, 0.6869, 0.693], ["B", 0.3874, 0.3637, 0.853], ["O", 0.0317, 0.9094, 0.7112], ["B", 0.6555, 0.8871, 0.7829], ["O", 0.2964, 0.951, 0.7804], ["O", 0.4049, 0.9094, 0.7431], ["O", 0.7133, 0.1074, 0.7373], ["O", 0.3383, 0.4286, 0.6599], ["O", 0.8931, 0.7458, 0.846], ["O", 0.1685, 0.679, 0.9247], ["O", 0.0366, 0.9773, 0.6183], ["O", 0.5394, 0.9389, 0.7058], ["O", 0.8474, 0.1218, 0.9131], ["O", 0.8417, 0.9435, 0.7021], ["O", 0.2756, 0.0494, 0.7024], ["O", 0.2595, 0.7217, 0.773], ["O", 0.5165, 0.4699, 0.8624], ["B", 0.7362, 0.5879, 0.6725], ["O", 0.2184, 0.3321, 0.6177], ["O", 0.3733, 0.1474, 0.6169], ["B", 0.8002, 0.1661, 0.9344], ["O", 0.5091, 0.3701, 0.7818], ["B", 0.8995, 0.5721, 0.9504], ["B", 0.4588, 0.845, 0.7253], ["O", 0.1484, 0.366, 0.9127], ["O", 0.9289, 0.0944, 0.637], ["O", 0.9111, 0.2211, 0.702], ["O", 0.4476, 0.0787, 0.8678], ["O", 0.3529, 0.2271, 0.8587], ["O", 0.8197, 0.5455, 0.8163], ["O", 0.5776, 0.5891, 0.7617], ["B", 0.2948, 0.3075, 0.6751], ["O", 0.721, 0.8344, 0.9627], ["O", 0.552, 0.3013, 0.8875], ["B", 0.9649, 0.7107, 0.8644], ["B", 0.9586, 0.9442, 0.6929], ["O", 0.8794, 0.6491, 0.6699], ["B", 0.0868, 0.4189, 0.895], ["O", 0.4351, 0.1597, 0.8046], ["O", 0.2744, 0.6527, 0.8199], ["O", 0.3523, 0.0175, 0.6583], ["B", 0.8064, 0.0963, 0.64], ["O", 0.6462, 0.8044, 0.6195], ["B", 0.7949, 0.3855, 0.6335], ["O", 0.4495, 0.7615, 0.6624], ["O", 0.4362, 0.9652, 0.6195], ["B", 0.6892, 0.3453, 0.6808], ["O", 0.7861, 0.3551, 0.6613], ["B", 0.3206, 0.8588, 0.7668], ["O", 0.7598, 0.8771, 0.773], ["B", 0.1581, 0.2494, 0.9133], ["O", 0.3089, 0.5426, 0.7818], ["B", 0.7941, 0.7746, 0.7804], ["O", 0.9361, 0.4799, 0.623], ["B", 0.3244, 0.0983, 0.6764], ["O", 0.8423, 0.5003, 0.9278], ["Ti", 0.1859, 0.8204, 0.9024], ["O", 0.0715, 0.5611, 0.7059], ["B", 0.6027, 0.4403, 0.8777], ["O", 0.2929, 0.8416, 0.8728], ["O", 0.0183, 0.5597, 0.9627], ["O", 0.5522, 0.8902, 0.7912], ["O", 0.3386, 0.4108, 0.7302], ["O", 0.3147, 0.9407, 0.8286], ["B", 0.3527, 0.9549, 0.8556], ["O", 0.2774, 0.2599, 0.9254], ["B", 0.9206, 0.0509, 0.9127], ["B", 0.8261, 0.6682, 0.8231], ["O", 0.8606, 0.6763, 0.6166], ["O", 0.9576, 0.3952, 0.8998], ["O", 0.8684, 0.7448, 0.7621], ["B", 0.8485, 0.9077, 0.9504], ["Ti", 0.3235, 0.7836, 0.642], ["O", 0.2606, 0.9878, 0.9217], ["B", 0.4472, 0.1986, 0.8711], ["O", 0.6224, 0.2335, 0.6981], ["O", 0.8584, 0.6505, 0.9639], ["Ti", 0.1967, 0.4825, 0.8374], ["O", 0.9563, 0.6178, 0.7404], ["B", 0.156, 0.6229, 0.9501], ["O", 0.1948, 0.8817, 0.9655], ["B", 0.4895, 0.2372, 0.7807], ["Ti", 0.5426, 0.6822, 0.6446], ["B", 0.8495, 0.6175, 0.7541], ["O", 0.9934, 0.6058, 0.8586], ["O", 0.2974, 0.3909, 0.8394], ["O", 0.6631, 0.6551, 0.6661], ["Ti", 0.9823, 0.6667, 0.6379], ["O", 0.1001, 0.3321, 0.7335], ["Ti", 0.8957, 0.455, 0.8366], ["B", 0.2071, 0.3342, 0.7193], ["O", 0.9753, 0.985, 0.9637], ["B", 0.2835, 0.6444, 0.7921], ["O", 0.3261, 0.3536, 0.972], ["O", 0.4651, 0.5113, 0.6192], ["O", 0.7277, 0.0505, 0.6635], ["B", 0.9806, 0.5215, 0.7281], ["O", 0.02, 0.4015, 0.824], ["O", 0.7666, 0.1479, 0.6186], ["O", 0.0091, 0.9704, 0.6662], ["B", 0.605, 0.483, 0.7674], ["O", 0.1519, 0.7864, 0.6191], ["O", 0.6317, 0.3048, 0.9641], ["B", 0.2503, 0.9949, 0.9493], ["O", 0.681, 0.3497, 0.6184], ["O", 0.728, 0.495, 0.7589], ["O", 0.193, 0.2683, 0.6947], ["B", 0.1579, 0.9198, 0.7068], ["B", 0.3044, 0.2549, 0.952], ["O", 0.921, 0.3861, 0.7359], ["O", 0.1745, 0.8064, 0.7078], ["O", 0.534, 0.0546, 0.9613], ["B", 0.3517, 0.0184, 0.805], ["B", 0.3891, 0.0525, 0.6305], ["O", 0.7659, 0.7269, 0.8067], ["O", 0.8431, 0.1778, 0.9609], ["Ti", 0.7561, 0.0475, 0.7003], ["O", 0.3502, 0.2264, 0.6681], ["O", 0.7366, 0.5215, 0.8838], ["O", 0.0245, 0.7911, 0.8874], ["B", 0.9879, 0.0129, 0.6406], ["O", 0.2584, 0.618, 0.9642], ["O", 0.6995, 0.2071, 0.9272], ["O", 0.3044, 0.1339, 0.9624], ["B", 0.9739, 0.3092, 0.7232], ["Ti", 0.4105, 0.5665, 0.7508], ["O", 0.1689, 0.4984, 0.8735], ["O", 0.4393, 0.7163, 0.7297], ["B", 0.6155, 0.1875, 0.9518], ["B", 0.3351, 0.4174, 0.6311], ["O", 0.7774, 0.3279, 0.8597], ["Ti", 0.565, 0.1123, 0.7285], ["O", 0.3235, 0.6639, 0.6176]]}, "structure_after_r2scan": {"lattice_angstrom": [[9.567, 5.524, 0.0], [-9.567, 5.524, 0.0], [0.0, 0.0, 48.254]], "sites_fractional": [["Ga", 0.9933, 0.496, 0.5823], ["Ga", 0.1633, 0.83, 0.5811], ["Ga", 0.0047, 0.9983, 0.5822], ["Ga", 0.1744, 0.333, 0.5818], ["Ga", 0.3304, 0.6649, 0.5792], ["Ga", 0.3355, 0.1633, 0.5809], ["Ga", 0.4997, 0.5031, 0.58], ["Ga", 0.6678, 0.8329, 0.5816], ["Ga", 0.4959, 0.9975, 0.5807], ["Ga", 0.6662, 0.3342, 0.5815], ["Ga", 0.8357, 0.6665, 0.5795], ["Ga", 0.8302, 0.1651, 0.5827], ["N", 0.1605, 0.6605, 0.568], ["N", 0.3294, 0.9941, 0.5671], ["N", 0.1696, 0.1657, 0.5682], ["N", 0.3337, 0.5013, 0.5668], ["N", 0.501, 0.8335, 0.5682], ["N", 0.5002, 0.3358, 0.5684], ["N", 0.6681, 0.6671, 0.568], ["N", 0.8361, 0.0004, 0.5696], ["N", 0.6628, 0.1647, 0.5683], ["N", 0.8325, 0.498, 0.5669], ["N", 0.0012, 0.8331, 0.5669], ["N", 0.0025, 0.3321, 0.5704], ["Ga", 0.165, 0.6657, 0.5277], ["Ga", 0.3324, 0.9989, 0.5273], ["Ga", 0.167, 0.1663, 0.528], ["Ga", 0.3331, 0.4998, 0.527], ["Ga", 0.5006, 0.834, 0.5276], ["Ga", 0.5003, 0.3337, 0.5279], ["Ga", 0.667, 0.6668, 0.5275], ["Ga", 0.8343, 0.0003, 0.5285], ["Ga", 0.666, 0.1665, 0.528], ["Ga", 0.8335, 0.4997, 0.5273], ["Ga", 0.0007, 0.8338, 0.5273], ["Ga", 0.0007, 0.3335, 0.5287], ["N", 0.0, 0.5, 0.5144], ["N", 0.1667, 0.8333, 0.5144], ["N", 0.0, 0.0, 0.5144], ["N", 0.1667, 0.3333, 0.5144], ["N", 0.3333, 0.6667, 0.5144], ["N", 0.3333, 0.1667, 0.5144], ["N", 0.5, 0.5, 0.5144], ["N", 0.6667, 0.8333, 0.5144], ["N", 0.5, 0.0, 0.5144], ["N", 0.6667, 0.3333, 0.5144], ["N", 0.8333, 0.6667, 0.5144], ["N", 0.8333, 0.1667, 0.5144], ["Ga", 0.0, 0.5, 0.4738], ["Ga", 0.1667, 0.8333, 0.4738], ["Ga", 0.0, 0.0, 0.4738], ["Ga", 0.1667, 0.3333, 0.4738], ["Ga", 0.3333, 0.6667, 0.4738], ["Ga", 0.3333, 0.1667, 0.4738], ["Ga", 0.5, 0.5, 0.4738], ["Ga", 0.6667, 0.8333, 0.4738], ["Ga", 0.5, 0.0, 0.4738], ["Ga", 0.6667, 0.3333, 0.4738], ["Ga", 0.8333, 0.6667, 0.4738], ["Ga", 0.8333, 0.1667, 0.4738], ["N", 0.1667, 0.6667, 0.4605], ["N", 0.3333, 1.0, 0.4605], ["N", 0.1667, 0.1667, 0.4605], ["N", 0.3333, 0.5, 0.4605], ["N", 0.5, 0.8333, 0.4605], ["N", 0.5, 0.3333, 0.4605], ["N", 0.6667, 0.6667, 0.4605], ["N", 0.8333, 1.0, 0.4605], ["N", 0.6667, 0.1667, 0.4605], ["N", 0.8333, 0.5, 0.4605], ["N", 0.0, 0.8333, 0.4605], ["N", 1.0, 0.3333, 0.4605], ["Ga", 0.1667, 0.6667, 0.42], ["Ga", 0.3333, 1.0, 0.42], ["Ga", 0.1667, 0.1667, 0.42], ["Ga", 0.3333, 0.5, 0.42], ["Ga", 0.5, 0.8333, 0.42], ["Ga", 0.5, 0.3333, 0.42], ["Ga", 0.6667, 0.6667, 0.42], ["Ga", 0.8333, 1.0, 0.42], ["Ga", 0.6667, 0.1667, 0.42], ["Ga", 0.8333, 0.5, 0.42], ["Ga", 0.0, 0.8333, 0.42], ["Ga", 1.0, 0.3333, 0.42], ["N", 0.0, 0.5, 0.4067], ["N", 0.1667, 0.8333, 0.4067], ["N", 0.0, 0.0, 0.4067], ["N", 0.1667, 0.3333, 0.4067], ["N", 0.3333, 0.6667, 0.4067], ["N", 0.3333, 0.1667, 0.4067], ["N", 0.5, 0.5, 0.4067], ["N", 0.6667, 0.8333, 0.4067], ["N", 0.5, 0.0, 0.4067], ["N", 0.6667, 0.3333, 0.4067], ["N", 0.8333, 0.6667, 0.4067], ["N", 0.8333, 0.1667, 0.4067], ["Ga", 0.0, 0.5, 0.3662], ["Ga", 0.1667, 0.8333, 0.3662], ["Ga", 0.0, 0.0, 0.3662], ["Ga", 0.1667, 0.3333, 0.3662], ["Ga", 0.3333, 0.6667, 0.3662], ["Ga", 0.3333, 0.1667, 0.3662], ["Ga", 0.5, 0.5, 0.3662], ["Ga", 0.6667, 0.8333, 0.3662], ["Ga", 0.5, 0.0, 0.3662], ["Ga", 0.6667, 0.3333, 0.3662], ["Ga", 0.8333, 0.6667, 0.3662], ["Ga", 0.8333, 0.1667, 0.3662], ["N", 0.1667, 0.6667, 0.3529], ["N", 0.3333, 1.0, 0.3529], ["N", 0.1667, 0.1667, 0.3529], ["N", 0.3333, 0.5, 0.3529], ["N", 0.5, 0.8333, 0.3529], ["N", 0.5, 0.3333, 0.3529], ["N", 0.6667, 0.6667, 0.3529], ["N", 0.8333, 1.0, 0.3529], ["N", 0.6667, 0.1667, 0.3529], ["N", 0.8333, 0.5, 0.3529], ["N", 0.0, 0.8333, 0.3529], ["N", 1.0, 0.3333, 0.3529], ["H", 0.3333, 1.0, 0.3318], ["H", 0.1667, 0.1667, 0.3318], ["H", 0.3333, 0.5, 0.3318], ["H", 0.5, 0.8333, 0.3318], ["H", 0.6667, 0.6667, 0.3318], ["H", 0.6667, 0.1667, 0.3318], ["H", 0.8333, 0.5, 0.3318], ["H", 0.0, 0.8333, 0.3318], ["H", 1.0, 0.3333, 0.3318], ["Ga", 0.0046, 0.5067, 0.0009], ["Ga", 0.1684, 0.8404, 0.0022], ["Ga", 0.9933, 0.997, 0.0005], ["Ga", 0.1752, 0.3313, 0.9988], ["Ga", 0.3268, 0.6669, 0.9994], ["Ga", 0.3278, 0.1629, 0.0013], ["Ga", 0.4993, 0.501, 0.0058], ["Ga", 0.6725, 0.8371, 0.9986], ["Ga", 0.5051, 0.0092, 0.9984], ["Ga", 0.6645, 0.3321, 0.0009], ["Ga", 0.8378, 0.6668, 0.0002], ["Ga", 0.8346, 0.1692, 0.9982], ["N", 0.1669, 0.6728, 0.0148], ["N", 0.3398, 0.0051, 0.0144], ["N", 0.162, 0.1617, 0.0142], ["N", 0.3338, 0.5035, 0.0135], ["N", 0.5002, 0.8349, 0.0102], ["N", 0.4952, 0.3319, 0.0135], ["N", 0.6689, 0.6665, 0.0131], ["N", 0.8313, 0.0046, 0.0139], ["N", 0.6715, 0.1697, 0.0139], ["N", 0.8329, 0.4968, 0.0137], ["N", 0.9987, 0.834, 0.0143], ["N", 0.0076, 0.3374, 0.0107], ["Ga", 0.1667, 0.6677, 0.0544], ["Ga", 0.3349, 0.0006, 0.0542], ["Ga", 0.1653, 0.1654, 0.054], ["Ga", 0.3317, 0.5004, 0.0542], ["Ga", 0.5003, 0.8342, 0.0523], ["Ga", 0.4993, 0.3318, 0.0545], ["Ga", 0.6687, 0.6684, 0.0541], ["Ga", 0.8332, 0.0013, 0.0536], ["Ga", 0.6676, 0.1663, 0.0536], ["Ga", 0.8334, 0.4996, 0.0539], ["Ga", 0.0, 0.8339, 0.0541], ["Ga", 0.0005, 0.333, 0.0527], ["N", 0.0, 0.5, 0.0671], ["N", 0.1667, 0.8333, 0.0671], ["N", 0.0, 0.0, 0.0671], ["N", 0.1667, 0.3333, 0.0671], ["N", 0.3333, 0.6667, 0.0671], ["N", 0.3333, 0.1667, 0.0671], ["N", 0.5, 0.5, 0.0671], ["N", 0.6667, 0.8333, 0.0671], ["N", 0.5, 0.0, 0.0671], ["N", 0.6667, 0.3333, 0.0671], ["N", 0.8333, 0.6667, 0.0671], ["N", 0.8333, 0.1667, 0.0671], ["Ga", 0.0, 0.5, 0.1076], ["Ga", 0.1667, 0.8333, 0.1076], ["Ga", 0.0, 0.0, 0.1076], ["Ga", 0.1667, 0.3333, 0.1076], ["Ga", 0.3333, 0.6667, 0.1076], ["Ga", 0.3333, 0.1667, 0.1076], ["Ga", 0.5, 0.5, 0.1076], ["Ga", 0.6667, 0.8333, 0.1076], ["Ga", 0.5, 0.0, 0.1076], ["Ga", 0.6667, 0.3333, 0.1076], ["Ga", 0.8333, 0.6667, 0.1076], ["Ga", 0.8333, 0.1667, 0.1076], ["N", 0.1667, 0.6667, 0.1209], ["N", 0.3333, 1.0, 0.1209], ["N", 0.1667, 0.1667, 0.1209], ["N", 0.3333, 0.5, 0.1209], ["N", 0.5, 0.8333, 0.1209], ["N", 0.5, 0.3333, 0.1209], ["N", 0.6667, 0.6667, 0.1209], ["N", 0.8333, 1.0, 0.1209], ["N", 0.6667, 0.1667, 0.1209], ["N", 0.8333, 0.5, 0.1209], ["N", 0.0, 0.8333, 0.1209], ["N", 1.0, 0.3333, 0.1209], ["Ga", 0.1667, 0.6667, 0.1615], ["Ga", 0.3333, 1.0, 0.1615], ["Ga", 0.1667, 0.1667, 0.1615], ["Ga", 0.3333, 0.5, 0.1615], ["Ga", 0.5, 0.8333, 0.1615], ["Ga", 0.5, 0.3333, 0.1615], ["Ga", 0.6667, 0.6667, 0.1615], ["Ga", 0.8333, 1.0, 0.1615], ["Ga", 0.6667, 0.1667, 0.1615], ["Ga", 0.8333, 0.5, 0.1615], ["Ga", 0.0, 0.8333, 0.1615], ["Ga", 1.0, 0.3333, 0.1615], ["N", 0.0, 0.5, 0.1747], ["N", 0.1667, 0.8333, 0.1747], ["N", 0.0, 0.0, 0.1747], ["N", 0.1667, 0.3333, 0.1747], ["N", 0.3333, 0.6667, 0.1747], ["N", 0.3333, 0.1667, 0.1747], ["N", 0.5, 0.5, 0.1747], ["N", 0.6667, 0.8333, 0.1747], ["N", 0.5, 0.0, 0.1747], ["N", 0.6667, 0.3333, 0.1747], ["N", 0.8333, 0.6667, 0.1747], ["N", 0.8333, 0.1667, 0.1747], ["Ga", 0.0, 0.5, 0.2153], ["Ga", 0.1667, 0.8333, 0.2153], ["Ga", 0.0, 0.0, 0.2153], ["Ga", 0.1667, 0.3333, 0.2153], ["Ga", 0.3333, 0.6667, 0.2153], ["Ga", 0.3333, 0.1667, 0.2153], ["Ga", 0.5, 0.5, 0.2153], ["Ga", 0.6667, 0.8333, 0.2153], ["Ga", 0.5, 0.0, 0.2153], ["Ga", 0.6667, 0.3333, 0.2153], ["Ga", 0.8333, 0.6667, 0.2153], ["Ga", 0.8333, 0.1667, 0.2153], ["N", 0.1667, 0.6667, 0.2286], ["N", 0.3333, 1.0, 0.2286], ["N", 0.1667, 0.1667, 0.2286], ["N", 0.3333, 0.5, 0.2286], ["N", 0.5, 0.8333, 0.2286], ["N", 0.5, 0.3333, 0.2286], ["N", 0.6667, 0.6667, 0.2286], ["N", 0.8333, 1.0, 0.2286], ["N", 0.6667, 0.1667, 0.2286], ["N", 0.8333, 0.5, 0.2286], ["N", 0.0, 0.8333, 0.2286], ["N", 1.0, 0.3333, 0.2286], ["H", 0.3333, 1.0, 0.2497], ["H", 0.1667, 0.1667, 0.2497], ["H", 0.3333, 0.5, 0.2497], ["H", 0.5, 0.8333, 0.2497], ["H", 0.6667, 0.6667, 0.2497], ["H", 0.6667, 0.1667, 0.2497], ["H", 0.8333, 0.5, 0.2497], ["H", 0.0, 0.8333, 0.2497], ["H", 1.0, 0.3333, 0.2497], ["O", 0.1739, 0.7027, 0.665], ["Ti", 0.7881, 0.3897, 0.8968], ["O", 0.8489, 0.9078, 0.9214], ["O", 0.6934, 0.4812, 0.6859], ["O", 0.5782, 0.2293, 0.7605], ["O", 0.0127, 0.1078, 0.8952], ["B", 0.1651, 0.7077, 0.6933], ["B", 0.3881, 0.3734, 0.855], ["O", 0.0657, 0.9277, 0.7094], ["B", 0.7195, 0.9345, 0.7811], ["O", 0.3485, 0.9937, 0.7793], ["O", 0.4519, 0.9422, 0.743], ["O", 0.7642, 0.1449, 0.7396], ["O", 0.3614, 0.4466, 0.6597], ["O", 0.9113, 0.7732, 0.8507], ["O", 0.1734, 0.6738, 0.9239], ["O", 0.0513, 0.9807, 0.6179], ["O", 0.596, 0.9742, 0.707], ["O", 0.8091, 0.0949, 0.9133], ["O", 0.8815, 0.9733, 0.7029], ["O", 0.3091, 0.0765, 0.7028], ["O", 0.3163, 0.764, 0.7761], ["O", 0.5164, 0.481, 0.8641], ["B", 0.7623, 0.6128, 0.6741], ["O", 0.2367, 0.3413, 0.6178], ["O", 0.3851, 0.1539, 0.6166], ["B", 0.7835, 0.1584, 0.9342], ["O", 0.5688, 0.4121, 0.7837], ["B", 0.9043, 0.5764, 0.9499], ["B", 0.5108, 0.88, 0.7259], ["O", 0.15, 0.3519, 0.9067], ["O", 0.9528, 0.1097, 0.6328], ["O", 0.9658, 0.2591, 0.7057], ["O", 0.452, 0.0895, 0.8699], ["O", 0.3573, 0.237, 0.8599], ["O", 0.8542, 0.5882, 0.8178], ["O", 0.6389, 0.6297, 0.7624], ["B", 0.3314, 0.3316, 0.676], ["O", 0.7155, 0.8325, 0.9627], ["O", 0.5579, 0.3142, 0.8885], ["B", 0.9703, 0.7272, 0.8697], ["B", 0.9956, 0.9722, 0.6925], ["O", 0.9047, 0.6778, 0.6703], ["B", 0.0873, 0.4182, 0.8935], ["O", 0.4766, 0.1953, 0.8061], ["O", 0.3182, 0.6736, 0.8214], ["O", 0.3785, 0.037, 0.6589], ["B", 0.8413, 0.1264, 0.6398], ["O", 0.6584, 0.8143, 0.6196], ["B", 0.8089, 0.397, 0.6331], ["O", 0.4654, 0.7732, 0.6617], ["O", 0.4469, 0.971, 0.6194], ["B", 0.7206, 0.3731, 0.6826], ["O", 0.8082, 0.3812, 0.6613], ["B", 0.3715, 0.8964, 0.7674], ["O", 0.8239, 0.9231, 0.7716], ["B", 0.1232, 0.2192, 0.9077], ["O", 0.3709, 0.5861, 0.7815], ["B", 0.8554, 0.8219, 0.7815], ["O", 0.9487, 0.4889, 0.6219], ["B", 0.3588, 0.1233, 0.6769], ["O", 0.851, 0.5061, 0.927], ["Ti", 0.1963, 0.8201, 0.9023], ["O", 0.1134, 0.587, 0.7079], ["B", 0.6063, 0.4534, 0.8786], ["O", 0.2922, 0.8506, 0.8703], ["O", 0.0218, 0.5637, 0.9625], ["O", 0.6142, 0.935, 0.7889], ["O", 0.3956, 0.4465, 0.7308], ["O", 0.346, 0.9679, 0.8275], ["B", 0.3641, 0.9708, 0.8553], ["O", 0.2135, 0.1915, 0.9227], ["B", 0.89, 0.0334, 0.9096], ["B", 0.8617, 0.7103, 0.8256], ["O", 0.8675, 0.6777, 0.6168], ["O", 0.9548, 0.3836, 0.899], ["O", 0.9319, 0.7854, 0.7652], ["B", 0.8428, 0.9039, 0.9501], ["Ti", 0.3359, 0.7898, 0.6415], ["O", 0.2817, 0.9832, 0.9224], ["B", 0.4524, 0.2102, 0.8725], ["O", 0.6633, 0.2627, 0.7004], ["O", 0.8583, 0.6505, 0.9636], ["Ti", 0.2142, 0.508, 0.8396], ["O", 0.021, 0.656, 0.7448], ["B", 0.1598, 0.6228, 0.9497], ["O", 0.1969, 0.8727, 0.9652], ["B", 0.542, 0.2766, 0.783], ["Ti", 0.5609, 0.6935, 0.6453], ["B", 0.9122, 0.6579, 0.7573], ["O", 0.9972, 0.6203, 0.8639], ["O", 0.2953, 0.398, 0.8417], ["O", 0.6836, 0.6736, 0.6672], ["Ti", 0.9952, 0.6761, 0.6378], ["O", 0.1562, 0.3604, 0.7373], ["Ti", 0.9134, 0.4833, 0.838], ["B", 0.2608, 0.3649, 0.7218], ["O", 0.9698, 0.9817, 0.9633], ["B", 0.3381, 0.6789, 0.7936], ["O", 0.2536, 0.3181, 0.9658], ["O", 0.4806, 0.5263, 0.6186], ["O", 0.7829, 0.0973, 0.6653], ["B", 0.0369, 0.5547, 0.7322], ["O", 0.0426, 0.4397, 0.8242], ["O", 0.7914, 0.1729, 0.6192], ["O", 0.0446, 0.0079, 0.6659], ["B", 0.6653, 0.5237, 0.7689], ["O", 0.1614, 0.7952, 0.619], ["O", 0.6302, 0.3128, 0.9639], ["B", 0.2558, 0.9881, 0.9495], ["O", 0.6915, 0.3568, 0.6187], ["O", 0.7885, 0.5355, 0.7605], ["O", 0.2396, 0.2968, 0.6973], ["B", 0.1947, 0.9436, 0.7061], ["B", 0.2486, 0.217, 0.9494], ["O", 0.9837, 0.4222, 0.7412], ["O", 0.2167, 0.8335, 0.7062], ["O", 0.5289, 0.0619, 0.9616], ["B", 0.3923, 0.0535, 0.805], ["B", 0.4053, 0.0629, 0.6307], ["O", 0.8211, 0.7825, 0.8081], ["O", 0.8358, 0.1758, 0.9603], ["Ti", 0.8086, 0.0882, 0.7018], ["O", 0.3888, 0.2528, 0.6682], ["O", 0.7409, 0.5339, 0.884], ["O", 0.0301, 0.8021, 0.8933], ["B", 0.0138, 0.0316, 0.6395], ["O", 0.2604, 0.6163, 0.9641], ["O", 0.693, 0.2119, 0.9273], ["O", 0.2896, 0.1231, 0.9619], ["B", 0.0308, 0.3424, 0.7276], ["Ti", 0.4714, 0.6044, 0.751], ["O", 0.1733, 0.5204, 0.8751], ["O", 0.4886, 0.7503, 0.7303], ["B", 0.6112, 0.1946, 0.9517], ["B", 0.353, 0.4308, 0.6309], ["O", 0.7835, 0.347, 0.8586], ["Ti", 0.6153, 0.1479, 0.7314], ["O", 0.3255, 0.6662, 0.6173]]}, "definitions": "The barrier for holes is the channel's valence edge less the insulator's, and that for electrons is the insulator's conduction edge less the channel's. By our own rule, the glass's valence edge passes over one filled level for every 20 anions, which in oxides usually puts it 0.2 to 0.7 eV under the highest, and with nitrogen can put it further. Its conduction edge passes over up to as many empty levels that are spread over fewer than ten atoms.", "run_times": ["r²SCAN and HSE06 on the channel's crystal (4 atoms): 11 s on 16 vCPUs (Intel Xeon).", "melt, quench and vibrations of the glass with PET-MAD, 6 runs (130 atoms): 1,421 to 1,975 s each on 4 vCPUs (Intel Xeon).", "r²SCAN relaxation of the glass in the DFT code, 6 runs (130 atoms): 247 to 1,695 s each on 16 vCPUs (AMD EPYC, Intel Xeon).", "levels of the glass in the DFT code, once with HSE06 and twice with dielectric-dependent PBE0, 6 runs (130 atoms): 277 to 676 s each on 16 vCPUs (AMD EPYC).", "melt and quench of the insulator on the channel with PET-MAD, 10 runs (307 atoms): 823 to 2,162 s each on 16 vCPUs (AMD EPYC, Intel Xeon).", "r²SCAN relaxation of the stack in the DFT code, 10 runs (397 atoms): 432 to 955 s each on 16 vCPUs (AMD EPYC, Intel Xeon)."]}